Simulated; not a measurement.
{"formula": "MnH2CPO6", "space_group": "C2/m", "property": "vacancy", "of": {"defect": "Mn vacancy", "charge": 0}, "method": {"name": "r²SCAN+U (U = 1.7 eV on Mn) supercell, relaxed in a fixed cell", "program": "dft", "known_error": ""}, "notes": ["Only the neutral defect was calculated, though in a crystal with a gap a charged one may cost less.", "The remaining notes are on the crystal's structure and ground state.", "In our tests on oxides of divalent Mn or Ni, the gap in r²SCAN with a U was mostly too narrow, by up to 1.8 eV.", "r²SCAN+U can choose the wrong magnetic order, or give one to a crystal that really has none."], "values": {"formation_energy_with_its_atom_put_in_its_element_eV": null, "element_as": null, "change_of_net_moment_muB": null}, "structure": {"cell": {"a": 5.999, "b": 15.053, "c": 5.517, "beta": 111.87}, "sites": [["Mn", "4g", 0, 0.1922, 0], ["H", "8j", 0.2213, 0.4049, 0.3228], ["C", "4i", 0.103, 0, 0.9478], ["P", "4h", 0, 0.329, 0.5], ["O", "8j", 0.1114, 0.2758, 0.7503], ["O", "8j", 0.1787, 0.0744, 0.9106], ["O", "8j", 0.2084, 0.39, 0.4926]], "relaxed_in": "r²SCAN+U (U = 1.7 eV on Mn)", "starting_structure": "a measured one from the Crystallography Open Database"}, "ground_state": {"method": "r²SCAN+U", "program": "dft", "energy_above_hull_meV_per_atom": 25, "magnetic_order": "antiferromagnetic"}, "notes_on_the_results": {"notes": ["Its energy isn't settled. Of the 43 atoms over 5.1 Å away, it moves 4 by more than the 0.5 Å that is allowed. The largest such move is H's 1.15 Å, so the supercell may be too small for it, or the crystal unstable. In a supercell of 88 atoms that repeats every 10.4 Å, the calculation gave 4.21 eV for the vacancy, against Mn's fitted energy. The cell's net moment changed by 5.00 μB. A lone vacancy's energy in this crystal may be very different, so nothing here counts as a value. A learned potential (PET-OMat) gave DFT its first guess. Four further starting structures for DFT had a new bond between two of the vacancy's anions, or one anion moved into the empty site. One of the second kind gave the lowest form."]}, "run_times": {"this_property": ["The learned potential PET-OMat, relaxations of a supercell with a vacancy (87 atoms, 1 defect position): 3.2 min on 16 vCPUs (AMD EPYC).", "r²SCAN+U relaxation in a fixed cell, 22 runs (8 k-points, spin-polarised): from 78 s (88 atoms, 14 steps) to 7.3 min (87 atoms, 26 steps) on 16 vCPUs, summing to 74 min.", "r²SCAN+U single point, 3 runs (spin-polarised): from 7 s (44 atoms, 16 k-points) to 54 s (87 atoms, 24 k-points) on 16 vCPUs, summing to 73 s.", "Together these used 21 vCPU-hours.", "Its runs, timed or not, include those on the perfect crystal, but not any shared ones behind its element's energy."]}}